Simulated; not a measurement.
{"formula": "Zn3Ni2Mn4O12", "space_group": "C2/c", "property": "band gap and magnetic moments under pressure", "method": {"name": "r²SCAN+U (U = 2.4 eV on Ni and 1.7 eV on Mn), from cells of slightly less and more volume with the shape and atoms relaxed, at 0 K", "program": "dft", "known_error": "In our tests of r²SCAN on nine mostly stiff crystals without moments, the gap's dE/d ln V was on average 1.0 eV from the measured one and its dE/dP 7 meV per GPa, though a soft crystal's error per GPa can be many times that, and those tests say nothing of a magnet's slopes."}, "notes": ["The remaining notes are on the crystal's structure and ground state.", "In our tests on oxides, the gap in r²SCAN with a U missed measured ones by 0.5 eV on average, and was about as often too wide as too narrow.", "r²SCAN+U can choose the wrong magnetic order, or give one to a crystal that really has none."], "caution": "Some of these results are doubtful; see the notes after them.", "structure": {"cell": {"a": 8.315, "b": 8.422, "c": 13.035, "beta": 107.79}, "sites": [["Zn", "4e", 0, 0.8646, 0.25], ["Zn", "8f", 0.1598, 0.3613, 0.5838], ["Ni", "8f", 0.0864, 0.2454, 0.1685], ["Mn", "4a", 0, 0, 0], ["Mn", "4c", 0.25, 0.25, 0], ["Mn", "8f", 0.1634, 0.493, 0.3338], ["O", "8f", 0.0229, 0.2248, 0.0041], ["O", "8f", 0.0747, 0.4946, 0.1775], ["O", "8f", 0.1043, -0.0005, 0.1632], ["O", "8f", 0.1562, 0.2703, 0.3293], ["O", "8f", 0.1733, 0.276, 0.843], ["O", "8f", 0.2385, 0.4942, 0.4865]], "relaxed_in": "r²SCAN+U (U = 2.4 eV on Ni and 1.7 eV on Mn)", "starting_structure": "a calculated one from the Materials Project"}, "values": {"gap_slope_with_pressure_meV_per_GPa": 2.3, "gap_slope_with_log_volume_eV": -0.42, "least_direct_gap_slope_with_log_volume_eV": -0.87, "log_moment_slope_with_log_volume": 0.35, "hydrostatic_bulk_modulus_GPa": 183}, "ground_state": {"method": "r²SCAN+U", "program": "dft", "energy_above_hull_meV_per_atom": 12, "band_gap_eV": 0.37, "magnetic_order": "ferrimagnetic"}, "notes_on_the_results": {"notes": ["With 1% less and more volume (steps of 0.01 in ln V), and the shape and atoms relaxed, in the same magnetic order, the pressure changes by +1.87 and −1.79 GPa, which is a bulk modulus of 183 GPa. Each 1% of volume changes a by 0.35%, b by 0.33% and c by 0.34%, and the angles too.", "The r²SCAN+U gap changes by +4 meV when squeezed and by −4 meV when stretched, so dE/d ln V is −0.42 eV and dE/dP is 2.3 meV per GPa.", "The least direct gap changes by +8 meV when squeezed and by −10 meV when stretched, so its dE/d ln V is −0.87 eV and its dE/dP is 4.7 meV per GPa.", "The integral of the spin density's size, which is 0.89 μB per atom, changes by −0.35% when squeezed and by +0.35% when stretched, so d ln m/d ln V is 0.35. The net moment doesn't change.", "A slope of under 1 eV in the volume is within the method's error, so even its sign is unsure."]}, "run_times": {"this_property": ["r²SCAN+U relaxation in a fixed cell, 7 runs (42 atoms, 120 k-points, spin-polarised): from 1.7 min (2 steps) to 6.0 min (6 steps) on 16 vCPUs, summing to 26 min.", "r²SCAN+U single point with band energies, 3 runs (42 atoms, 120 k-points, spin-polarised): from 84 s to 2.0 min (both of those: bands at 33 k-points) on 16 vCPUs (Intel Xeon), summing to 5.4 min.", "Together these used 8.4 vCPU-hours."]}}